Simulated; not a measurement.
{"formula": "Zr4FePt", "space_group": "P4/mcc", "property": "magnetic ground state among collinear orders", "method": {"name": "r²SCAN", "program": "dft", "known_error": "On metals of V to Ni other than oxides and halides in our tests, it told rightly whether a magnet has a net moment or is an antiferromagnet in 82 of 96, made strong magnets' net moments 14% too large on average, and gave moments to 13 of 22 that have no magnetic order. Its competing phases and elements may have used any of our builds. Put on one zero, their energies agreed within 0.13 meV per atom in nine of ten, but about one magnetic run in fifty ended in another state."}, "notes": ["The moments are spins alone, and a site's is that within a sphere whose radius is about 0.4 of its atom's shortest bond.", "The values with spin–orbit coupling rest on a further run, with no atom moved and the spins started along c. All the others leave it out.", "Moments that are too large can reverse the polarisation's sign, as they do in iron.", "r²SCAN puts the magnetic metals Cr, Fe and Co too low in energy beside many of their compounds, so one that has been made can seem unstable, most of all where that element is among its competing phases.", "In our tests r²SCAN made most magnetic metals' net moments too large, a few by over half. A weak moment can be several times too large, and even a large one may not be real."], "caution": "Some of these results are doubtful; see the notes after them.", "values": {"magnetic_order": "ferromagnetic", "kind_of_order_is_decided_in_this_method": false, "net_moment_μB_per_formula_unit": 1.59, "magnetisation_T": 0.16, "site_moments_μB": {"Zr": -0.09, "Fe": 2.18}, "spin_polarisation_at_fermi_level_percent": -31, "with_spin_orbit": {"sizes_of_spin_moments_μB": {"Fe": 2.17}, "net_spin_moment_μB_per_formula_unit": 1.52}, "without_it_on_the_same_k_points": {"sizes_of_spin_moments_μB": {"Fe": 2.18}, "net_spin_moment_μB_per_formula_unit": 1.54}, "list_of_orders": [{"order": "parallel spins", "energy_meV_per_magnetic_atom": 0}, {"order": "spins opposed in none of the Fe–Fe pairs at 2.74 Å and 1/4 at 6.58 Å", "energy_meV_per_magnetic_atom": 5.2}, {"order": "spins opposed in none of the Fe–Fe pairs at 2.74 Å and half at 6.58 Å", "energy_meV_per_magnetic_atom": 11.4}, {"order": "spins opposed in none of the Fe–Fe pairs at 2.74 Å and all at 6.58 Å", "energy_meV_per_magnetic_atom": 29}, {"order": "spins opposed in all of the Fe–Fe pairs at 2.74 Å and all at 6.58 Å", "energy_meV_per_magnetic_atom": 58}]}, "structure": {"cell": {"a": 6.579, "c": 5.475}, "sites": [["Zr", "8m", 0.1597, 0.3277, 0], ["Fe", "2a", 0, 0, 0.25], ["Pt", "2c", 0.5, 0.5, 0.25]], "relaxed_in": "r²SCAN", "starting_structure": "a calculated one from the Alexandria database"}, "ground_state": {"method": "r²SCAN", "program": "dft", "energy_above_hull_meV_per_atom": 68}, "notes_on_the_results": {"notes": ["By their coarse meshes of k-points, the list's energies can be several meV off.", "The polarisation is averaged over about 0.1 eV, and is negative since it favours the minority spin.", "The magnetic order is undecided, since the lowest states are too close to rank with confidence. One of them has opposed spins and no net moment, and the values are for another.", "This is the lowest state found from 16 collinear starts. The list's distances and energies, per Fe, are from rougher runs with fewer k-points, on the structure relaxed from parallel spins. With the two compared states relaxed and with the full k-points, the best other state lies 1.2 meV per Fe higher. The list leaves out further states, from +55 up."]}}